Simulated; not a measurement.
{"formula": "Ra2CaSeO6", "space_group": "Fm-3m", "property": "electric field gradients and quadrupole couplings", "method": {"name": "r²SCAN", "program": "dft", "known_error": "In our tests on 74 crystals, 83 quadrupole couplings of various elements lay typically 10% from the measured ones, and within 25% four times in five, though small ones can be far off."}, "notes": ["The gradients are for atoms at rest. Vzz is the tensor's principal value of largest size. A coupling is the size of eQVzz/h, for the isotope's tabulated quadrupole moment Q (Stone, IAEA, INDC(NDS)-0833, 2021).", "The values leave out spin–orbit coupling.", "The remaining notes are on the crystal's structure and ground state.", "Nearly all the compounds of Ra from which the hull is built are copies of like elements' compounds, so a missing competing phase is likelier than usual.", "The gap in r²SCAN is typically 20 to 30% too narrow, by our tests."], "structure": {"cell": {"a": 8.329}, "sites": [["Ra", "8c", 0.25, 0.25, 0.25], ["Ca", "4a", 0, 0, 0], ["Se", "4b", 0.5, 0.5, 0.5], ["O", "24e", 0.2802, 0, 0]], "relaxed_in": "r²SCAN", "starting_structure": "a guess, made by putting other elements into another crystal's structure, with its cell estimated from like compounds, by learned potentials and a fit to DFT's volumes"}, "values": {"sites": {"Ra": {"Vzz_1e21_V_per_m2": 0.0}, "Ca": {"Vzz_1e21_V_per_m2": 0.0}, "Se": {"Vzz_1e21_V_per_m2": 0.0}, "O": {"Vzz_1e21_V_per_m2": 15.1, "asymmetry": 0.0, "Vzz_axis": "along ⟨100⟩ (towards a neighbouring Se)", "isotope": "17O", "quadrupole_coupling_size_MHz": 9.37, "highest_NQR_line_MHz": 2.81}}}, "ground_state": {"method": "r²SCAN", "program": "dft", "energy_above_hull_meV_per_atom": 0, "magnetic_order": "none"}, "notes_on_the_results": {"notes": ["Among the atoms of O, Vzz lies along 3 different directions.", "By Löwdin's projections, O's p orbital along the axis of Vzz holds 1.40 electrons, and the two across it 1.78 each on average. These counts move charge from anions to cations, so they compare only between sites with like neighbours, and to about 0.03 electron. In our tests such counts followed large changes of a gradient, but not always those of about 10%."]}, "run_times": {"this_property": ["r²SCAN single point with electric field gradients (10 atoms, 7×7×7 k-mesh): 5 s on 4 vCPUs (AMD EPYC).", "r²SCAN single point (10 atoms, 7×7×7 k-mesh): 10 s on 4 vCPUs (Intel Xeon).", "Together these used 60 vCPU-seconds."]}}